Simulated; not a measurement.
{"material": "amorphous Al₀.₉Hf₀.₁O₁.₅₅ on monolayer MoS₂", "family": "amorphous insulators on monolayer channels", "design": {"channel": "MoS2", "host": "Al", "guest": "Hf", "share": 0.1, "nitrogen": 0}, "what": "one cell of amorphous Al₀.₉Hf₀.₁O₁.₅₅", "formula": "Al42Hf5O73", "method": "Quenched from the melt with the learned potential PET-MAD, which also gave the vibrations, and relaxed with its cell in r²SCAN (our DFT code). The gap with vibrations is from one snapshot, so its difference from the gap at rest is noisy. A gap is at Γ. It passes over one filled level for every 20 anions, and up to as many empty ones that are spread over fewer than ten atoms. Our DFT code is version 0.2.0, and VASP is version 6.6.1, in our patched build r10. PET-MAD gives forces in two ways, as the gradient of its energy and by a quicker direct prediction, which needn't agree with it. This cell was quenched with the gradient, and the glasses in the method's own check against measurements with the direct forces. The optical permittivity is from r²SCAN in VASP.", "check_against_measurements": {"summary": "This method failed its check, against 20 barriers for holes by photoemission on MoS₂ and WS₂ of one or more layers. A change of insulator was 1.31 eV off (root mean square), where 0.5 was allowed and predicting no change gives 1.28. The values were 1.0 eV off, and the worst, one each of TiO₂ and ZnO, 2.5 eV. Three changes of channel on silica were 0.95 eV off, against 0.57. Six conduction edges by internal photoemission were from 0.4 eV too low to 1.4 eV too high. These figures are from before hydrogen was tethered to the anions in the melt. The channel's gap, which the barrier for electrons subtracts, is unchecked, as are the density, the permittivity and the bonds.", "properties": {}}, "caveats": ["By our own rule, a cell is partly crystallised if its cations' strongest Bragg peak is over half a perfect crystal's. Glassy ones have 0.15 to 0.4 of it, and some lie between.", "The hybrid's gaps of these glasses can miss those of real films by about 2 eV either way. Silica's is 9.9 eV against a measured 8.9 (Afanas'ev and Stesmans, 2000)."], "quench_ps": 13.8, "partly_crystallised": false, "density_g_cm3": 3.679, "optical_permittivity_zz": 2.751, "gap_ev": {"r2scan": 4.307, "hse06": 5.371, "dielectric_dependent_pbe0": 7.237, "dielectric_dependent_pbe0_with_vibrations": 6.992}, "cations": {"Al": {"anions_around": 4.429, "median_bond_angstrom": 1.802}, "Hf": {"anions_around": 6.4, "median_bond_angstrom": 2.13}}, "largest_force_left_ev_angstrom": 0.02, "structure_from_learned_potential": {"lattice_angstrom": [[11.374, 0.0, 0.0], [0.0, 11.374, 0.0], [0.0, 0.0, 11.374]], "sites_fractional": [["O", 0.7171, 0.5871, 0.2541], ["O", 0.3886, 0.0533, 0.5545], ["O", 0.1245, 0.6569, 0.3592], ["O", 0.7217, 0.9079, 0.8789], ["Al", 0.6579, 0.284, 0.4162], ["O", 0.04, 0.5561, 0.7293], ["Al", 0.5877, 0.5595, 0.8088], ["O", 0.7549, 0.52, 0.5763], ["Al", 0.5145, 0.2555, 0.2277], ["O", 0.111, 0.2997, 0.3082], ["O", 0.2746, 0.4483, 0.4402], ["O", 0.7701, 0.1799, 0.3953], ["Al", 0.6598, 0.0416, 0.8185], ["O", 0.1828, 0.1175, 0.1771], ["Al", 0.4879, 0.0616, 0.4258], ["O", 0.3406, 0.6367, 0.0397], ["Al", 0.7691, 0.4367, 0.2068], ["Al", 0.0941, 0.0268, 0.2597], ["Al", 0.2405, 0.811, 0.7786], ["Al", 0.4034, 0.8136, 0.2919], ["Al", 0.5771, 0.8411, 0.868], ["O", 0.3013, 0.1229, 0.7589], ["Al", 0.8781, 0.7841, 0.5127], ["Al", 0.164, 0.3442, 0.4433], ["O", 0.1912, 0.4896, 0.9224], ["Al", 0.3918, 0.999, 0.7027], ["Al", 0.0678, 0.904, 0.9294], ["O", 0.8639, 0.6654, 0.8933], ["Al", 0.0407, 0.7734, 0.1218], ["O", 0.2001, 0.2176, 0.5314], ["O", 0.5305, 0.2057, 0.3789], ["Al", 0.9881, 0.3322, 0.2143], ["O", 0.9641, 0.4468, 0.9261], ["O", 0.7303, 0.0417, 0.1731], ["O", 0.6198, 0.0112, 0.5083], ["O", 0.3056, 0.6421, 0.5433], ["Al", 0.7678, 0.7328, 0.2256], ["Al", 0.3546, 0.5538, 0.1655], ["O", 0.5131, 0.9278, 0.3394], ["O", 0.324, 0.5018, 0.7435], ["O", 0.0201, 0.8473, 0.4728], ["O", 0.3313, 0.7112, 0.8445], ["Al", 0.7399, 0.3924, 0.6678], ["Al", 0.2625, 0.0879, 0.4656], ["O", 0.951, 0.0593, 0.3083], ["O", 0.5396, 0.2972, 0.0739], ["O", 0.8526, 0.2694, 0.1921], ["O", 0.8457, 0.9473, 0.5215], ["O", 0.1237, 0.3093, 0.732], ["O", 0.5304, 0.742, 0.2297], ["O", 0.5058, 0.091, 0.1592], ["Al", 0.1358, 0.8164, 0.3777], ["Hf", 0.341, 0.8125, 0.0158], ["O", 0.8911, 0.3642, 0.6761], ["O", 0.1355, 0.0189, 0.4165], ["O", 0.6499, 0.3584, 0.279], ["O", 0.0393, 0.3961, 0.5169], ["O", 0.1006, 0.873, 0.2364], ["O", 0.5842, 0.136, 0.9022], ["Hf", 0.609, 0.9218, 0.1717], ["Al", 0.8205, 0.1301, 0.2563], ["Al", 0.0065, 0.2765, 0.6211], ["Hf", 0.9311, 0.5355, 0.5773], ["O", 0.5441, 0.5506, 0.4312], ["Al", 0.6303, 0.6254, 0.539], ["O", 0.0834, 0.3337, 0.0935], ["Al", 0.2651, 0.2507, 0.676], ["O", 0.5484, 0.5576, 0.6601], ["O", 0.5299, 0.951, 0.7618], ["O", 0.5128, 0.7742, 0.5146], ["O", 0.1611, 0.8219, 0.0243], ["O", 0.9228, 0.4694, 0.2499], ["O", 0.0708, 0.6143, 0.1299], ["O", 0.2464, 0.4489, 0.1602], ["Hf", 0.3965, 0.4846, 0.5942], ["O", 0.3427, 0.1219, 0.0102], ["Al", 0.4951, 0.1598, 0.0152], ["Al", 0.8045, 0.8022, 0.9612], ["Al", 0.5621, 0.5966, 0.2836], ["Al", 0.8237, 0.5058, 0.9234], ["O", 0.5015, 0.5065, 0.1685], ["O", 0.7232, 0.7495, 0.5124], ["O", 0.7219, 0.7904, 0.0894], ["Al", 0.3414, 0.0811, 0.1841], ["Al", 0.629, 0.8621, 0.4457], ["O", 0.6783, 0.2897, 0.57], ["Al", 0.1225, 0.4845, 0.0621], ["O", 0.0844, 0.804, 0.8021], ["Al", 0.0804, 0.4371, 0.8226], ["O", 0.6174, 0.6996, 0.8485], ["O", 0.9598, 0.1409, 0.5604], ["O", 0.2914, 0.8303, 0.4074], ["Al", 0.9768, 0.6897, 0.7811], ["Al", 0.983, 0.0082, 0.4666], ["O", 0.3482, 0.0753, 0.343], ["Al", 0.2485, 0.0735, 0.8992], ["O", 0.4907, 0.4987, 0.9161], ["O", 0.7562, 0.1098, 0.7285], ["Hf", 0.7665, 0.0998, 0.5613], ["O", 0.7155, 0.4638, 0.8104], ["O", 0.9184, 0.631, 0.4331], ["O", 0.9457, 0.852, 0.0077], ["O", 0.9197, 0.7321, 0.2208], ["Al", 0.9882, 0.6094, 0.2875], ["O", 0.7158, 0.8489, 0.3118], ["O", 0.0999, 0.0485, 0.9084], ["O", 0.3483, 0.903, 0.1716], ["Al", 0.3328, 0.5598, 0.8876], ["O", 0.3589, 0.2527, 0.2102], ["Al", 0.5684, 0.4434, 0.0411], ["Al", 0.2579, 0.5969, 0.4029], ["O", 0.3894, 0.3164, 0.6219], ["O", 0.306, 0.8692, 0.6532], ["O", 0.3493, 0.6452, 0.2893], ["Al", 0.3641, 0.7833, 0.539], ["O", 0.5106, 0.8738, 0.0042], ["O", 0.9093, 0.7089, 0.6467], ["O", 0.7289, 0.468, 0.0493], ["O", 0.2999, 0.9267, 0.8697], ["Al", 0.2127, 0.2879, 0.1815]]}, "structure_after_r2scan": {"lattice_angstrom": [[11.455, 0.025, -0.181], [0.025, 10.928, -0.126], [-0.181, -0.126, 11.518]], "sites_fractional": [["O", 0.7202, 0.5855, 0.2557], ["O", 0.3905, 0.0476, 0.5553], ["O", 0.1245, 0.6557, 0.3624], ["O", 0.7193, 0.914, 0.8852], ["Al", 0.6597, 0.2892, 0.4145], ["O", 0.0352, 0.559, 0.7346], ["Al", 0.5859, 0.552, 0.8083], ["O", 0.7548, 0.5231, 0.5816], ["Al", 0.5138, 0.2597, 0.2275], ["O", 0.1105, 0.2978, 0.3068], ["O", 0.2795, 0.4422, 0.4315], ["O", 0.7715, 0.1812, 0.3941], ["Al", 0.6593, 0.0483, 0.8166], ["O", 0.1846, 0.1156, 0.1756], ["Al", 0.4857, 0.0674, 0.4308], ["O", 0.3443, 0.6322, 0.032], ["Al", 0.7719, 0.4313, 0.2041], ["Al", 0.0971, 0.0322, 0.2623], ["Al", 0.2341, 0.8082, 0.7748], ["Al", 0.4014, 0.8093, 0.2938], ["Al", 0.5757, 0.8448, 0.8729], ["O", 0.3102, 0.1369, 0.7628], ["Al", 0.8778, 0.7856, 0.5092], ["Al", 0.162, 0.3448, 0.4429], ["O", 0.1898, 0.4775, 0.9199], ["Al", 0.3922, 0.0053, 0.7038], ["Al", 0.068, 0.9136, 0.9337], ["O", 0.861, 0.6722, 0.8933], ["Al", 0.0416, 0.7771, 0.1234], ["O", 0.1977, 0.2256, 0.5415], ["O", 0.5316, 0.2108, 0.377], ["Al", 0.9872, 0.3278, 0.2117], ["O", 0.966, 0.4519, 0.9325], ["O", 0.7255, 0.0393, 0.1702], ["O", 0.6202, 0.017, 0.512], ["O", 0.3121, 0.6357, 0.5452], ["Al", 0.7706, 0.7349, 0.2271], ["Al", 0.3527, 0.5523, 0.1595], ["O", 0.5099, 0.9279, 0.3447], ["O", 0.3207, 0.4483, 0.7343], ["O", 0.0227, 0.8485, 0.4758], ["O", 0.3164, 0.6921, 0.8308], ["Al", 0.7468, 0.391, 0.6697], ["Al", 0.2642, 0.0942, 0.4723], ["O", 0.9532, 0.0621, 0.3052], ["O", 0.5417, 0.2938, 0.0771], ["O", 0.848, 0.2692, 0.1901], ["O", 0.844, 0.9494, 0.5087], ["O", 0.1229, 0.3074, 0.7364], ["O", 0.5298, 0.7362, 0.2354], ["O", 0.5035, 0.0887, 0.1627], ["Al", 0.1382, 0.823, 0.3832], ["Hf", 0.3371, 0.8122, 0.0132], ["O", 0.8978, 0.3629, 0.6727], ["O", 0.1374, 0.021, 0.4175], ["O", 0.6511, 0.3614, 0.2778], ["O", 0.0425, 0.4021, 0.5173], ["O", 0.1064, 0.8728, 0.24], ["O", 0.5801, 0.1413, 0.9014], ["Hf", 0.6018, 0.9185, 0.1754], ["Al", 0.8173, 0.1277, 0.2564], ["Al", 0.0191, 0.2759, 0.619], ["Hf", 0.93, 0.5381, 0.5788], ["O", 0.5449, 0.5391, 0.4324], ["Al", 0.6268, 0.6287, 0.5433], ["O", 0.0771, 0.326, 0.0933], ["Al", 0.2804, 0.2828, 0.6897], ["O", 0.5466, 0.5528, 0.6602], ["O", 0.5288, 0.9515, 0.7625], ["O", 0.516, 0.7705, 0.5201], ["O", 0.1606, 0.8263, 0.0271], ["O", 0.9244, 0.4704, 0.2483], ["O", 0.0674, 0.6156, 0.1256], ["O", 0.2409, 0.4493, 0.1521], ["Hf", 0.4084, 0.4697, 0.5755], ["O", 0.3436, 0.1217, 0.0118], ["Al", 0.4955, 0.1527, 0.0164], ["Al", 0.8053, 0.8113, 0.9694], ["Al", 0.5682, 0.5863, 0.2851], ["Al", 0.8228, 0.5088, 0.9269], ["O", 0.4993, 0.5029, 0.1658], ["O", 0.723, 0.7493, 0.5108], ["O", 0.7213, 0.7876, 0.0905], ["Al", 0.3418, 0.0819, 0.1886], ["Al", 0.6289, 0.8636, 0.4458], ["O", 0.6804, 0.2902, 0.5677], ["Al", 0.1125, 0.4805, 0.0538], ["O", 0.0802, 0.8115, 0.8056], ["Al", 0.0718, 0.4334, 0.8229], ["O", 0.6114, 0.6968, 0.8528], ["O", 0.9612, 0.1402, 0.5592], ["O", 0.2944, 0.827, 0.4114], ["Al", 0.9704, 0.6974, 0.7833], ["Al", 0.9824, 0.0107, 0.462], ["O", 0.3444, 0.082, 0.3485], ["Al", 0.2509, 0.0813, 0.8951], ["O", 0.4888, 0.4869, 0.9087], ["O", 0.7559, 0.1139, 0.7289], ["Hf", 0.7689, 0.1058, 0.5626], ["O", 0.7186, 0.4599, 0.8108], ["O", 0.9166, 0.6328, 0.4333], ["O", 0.9472, 0.8641, 0.0134], ["O", 0.921, 0.7389, 0.2229], ["Al", 0.9877, 0.6127, 0.2917], ["O", 0.7136, 0.8515, 0.314], ["O", 0.1039, 0.0601, 0.906], ["O", 0.3504, 0.9002, 0.1724], ["Al", 0.3281, 0.539, 0.8758], ["O", 0.359, 0.2567, 0.2103], ["Al", 0.5679, 0.4424, 0.0386], ["Al", 0.2607, 0.5981, 0.4011], ["O", 0.4044, 0.2983, 0.5979], ["O", 0.3032, 0.8698, 0.6559], ["O", 0.3448, 0.6438, 0.2858], ["Al", 0.3682, 0.7844, 0.5438], ["O", 0.5071, 0.8767, 0.0051], ["O", 0.9094, 0.7177, 0.6462], ["O", 0.7279, 0.4687, 0.0474], ["O", 0.298, 0.9247, 0.869], ["Al", 0.2113, 0.2885, 0.1806]]}, "run_times": ["r²SCAN and HSE06 on the channel in our DFT code, 2 runs (3 to 12 atoms): 8 to 30 s each on 16 vCPUs (AMD EPYC, Intel Xeon).", "melt and quench of the film with PET-MAD, 16 runs (142 atoms): 1,057 to 2,315 s each on 4 vCPUs (AMD EPYC, Intel Xeon).", "relaxation of the sheet on the film with PET-MAD and D3, 16 runs (178 atoms): 327 to 498 s each on 4 vCPUs (Intel Xeon).", "r²SCAN+rVV10 relaxation of the stack in our DFT code, 16 runs (178 atoms): 44 to 148 s each on 16 vCPUs (AMD EPYC, Intel Xeon).", "melt, quench and vibrations of the glass with PET-MAD, on its energy's gradient, 6 runs (120 atoms): 5,559 to 5,728 s each on 4 vCPUs (AMD EPYC).", "r²SCAN relaxation of the glass in our DFT code, 6 runs (120 atoms): 136 to 316 s each on 16 vCPUs (AMD EPYC, Intel Xeon).", "levels of the glass in our DFT code, once with HSE06 and twice with dielectric-dependent PBE0, 6 runs (120 atoms): 265 to 451 s each on 16 vCPUs (AMD EPYC, Intel Xeon)."]}